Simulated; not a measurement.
{"formula": "Fe2PdPt6", "space_group": "C2/m", "property": "orbital make-up of the electronic states", "method": {"name": "r²SCAN, with Löwdin's projections of the states", "program": "our DFT code", "known_error": "In our tests on 61 crystals, our DFT code and VASP agreed within 0.05 eV on a centre and 1 point on a share nine times in ten, but another choice of orbitals often changes a share by 10 to 60% of itself, and typically moves a centre by 0.1 eV, or by 0.3 for an early metal's d and 0.7 for a metal's p."}, "notes": ["Our DFT code projects the states on free atoms' orbitals, made orthogonal by Löwdin's method, and our own script averages over energy, so counts and shares are approximate.", "A shell's centre is the mean energy of the middle 80% of its filled states, over all its element's atoms, and its marks are the means around their 10% and 90% points. Its count includes its share of the bonds, so a formally empty shell has one too.", "Energies are from the Fermi level, and states are counted down to −12 eV. A shell may have gaps between its marks, so its centre is a mean and needn't be a level. Weight in a distant band can pull a mark far out, and the centre too.", "Densities of states are of both spins, and are converged to about 5%, except beside narrow peaks and in dips. Those at the Fermi level are averaged over about 0.1 eV, so beside a steep edge they take in its tail.", "The rest of the states lies in shells that aren't named, such as most elements' outer s, or in no orbital, as between the atoms. Most metals' empty p shells aren't projected on, so their neighbours' counts and shares take in part of that weight.", "These states are calculated without spin–orbit coupling, which would split Pt 5d.", "The remaining notes are on the crystal's structure and ground state.", "r²SCAN puts the magnetic metals Cr, Fe and Co too low in energy beside many of their compounds, so one that has been made can seem unstable, most of all where that element is among its competing phases.", "r²SCAN can give a metal moments that are too large, or that the real one lacks, and can choose the wrong order."], "values": {"filled_shells": {"Fe 3d": {"electrons_per_atom": 6.4, "centre_eV": -3.86, "lower_mark_eV": -5.8, "upper_mark_eV": -1.1}, "Pd 4d": {"electrons_per_atom": 9.3, "centre_eV": -3.08, "lower_mark_eV": -5.6, "upper_mark_eV": -0.8}, "Pt 5d": {"electrons_per_atom": 9.0, "centre_eV": -3.49, "lower_mark_eV": -6.1, "upper_mark_eV": -0.9}}, "states_at_the_fermi_level_per_eV_per_atom": 0.72, "mean_states_per_eV_per_atom_in_ranges_from_the_fermi_level": {"−1.5 to 0 eV": 1.06, "−0.3 to 0 eV": 0.81, "0 to 0.3 eV": 0.73, "0 to 1.5 eV": 0.84}, "shares_at_the_fermi_level_percent": {"Pt 5d": 57, "Fe 3d": 20, "Pd 4d": 9, "the rest": 13}, "states_at_the_fermi_level_per_eV_per_atom_of_its_element": {"Fe 3d": 0.67, "Pd 4d": 0.58, "Pt 5d": 0.62}}, "structure": {"cell": {"a": 8.677, "b": 3.904, "c": 8.236, "beta": 108.35}, "sites": [["Fe", "4i", 0.3309, 0, 0.7788], ["Pd", "2a", 0, 0, 0], ["Pt", "4i", 0.0037, 0, 0.6718], ["Pt", "4i", 0.3304, 0, 0.4459], ["Pt", "4i", 0.3331, 0, 0.1088]], "relaxed_in": "r²SCAN", "starting_structure": "a calculated one from the Alexandria database"}, "ground_state": {"method": "r²SCAN", "program": "our DFT code", "energy_above_hull_meV_per_atom": 37, "magnetic_order": "ferromagnetic"}, "notes_on_the_results": {"notes": ["Within 1.5 eV of the Fermi level the density of states, per eV and atom and averaged over about 0.1 eV, is highest (1.39) at +1.15 eV. It stays above half of that from +0.78 to +1.43 eV. Within 1.5 eV of the Fermi level it is lowest (0.51) at the upper end of that range."]}, "run_times": {"this_property": ["Our DFT code, r²SCAN single point with density of states (9 atoms, 500 k-points, 3,249-point k-mesh for the density of states, spin-polarised): 2.2 min on 16 vCPUs (AMD EPYC)."]}}